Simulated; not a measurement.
{"formula": "MgCdS2", "space_group": "Pna2_1", "property": "dielectric response", "method": {"name": "r²SCAN perturbation theory, at 0 K", "program": "dft", "known_error": "In our tests against measurements, in r²SCAN, electronic permittivities of main-group and closed-shell compounds were typically 4% too high (65 crystals), and static ones under 20 were 4% off (85, mostly measured at room temperature)."}, "notes": ["The indices and the reflectance, at normal incidence, hold well below the gap and above the vibrations, and the polarisability is by Clausius and Mossotti's relation. A single permittivity is a mean over directions, and the single index and the reflectance follow from the mean electronic permittivity. The principal indices are listed lowest first, and the birefringence is their spread.", "Tensors have x along a and y in the plane of a and b, and a Born tensor is that of the atom at its site's listed position, with a row for each direction of the field. An element's sites are numbered in the structure's order.", "The listed frequencies are harmonic, at Γ and transverse, with each degenerate set given once. Stability away from Γ wasn't calculated.", "The static permittivity is for a cell that keeps its shape, so it leaves out any part from a piezoelectric strain.", "The remaining notes are on the crystal's structure and ground state.", "The gap in r²SCAN is typically 20 to 30% too narrow, by our tests."], "structure": {"cell": {"a": 7.085, "b": 8.175, "c": 6.623}, "sites": [["Mg", "4a", 0.0823, 0.1255, 0], ["Cd", "4a", 0.0853, 0.6244, 0.0002], ["S", "4a", 0.0766, 0.1184, 0.37], ["S", "4a", 0.0893, 0.6317, 0.3858]], "relaxed_in": "r²SCAN", "starting_structure": "a calculated one from the Alexandria database"}, "values": {"static_permittivity": 7.49, "electronic_permittivity": 4.47, "ionic_permittivity": 3.02, "refractive_index": 2.11, "principal_refractive_indices": [2.106, 2.111, 2.127], "birefringence": 0.022, "reflectance_below_the_gap": 0.128, "electronic_polarisability_Å3_per_formula_unit": 12.3, "static_permittivity_tensor": [[7.32, 0, 0], [0, 7.29, 0], [0, 0, 7.86]], "electronic_permittivity_tensor": [[4.43, 0, 0], [0, 4.46, 0], [0, 0, 4.53]], "born_charges_e": [{"site": "Mg", "mean": 1.93, "tensor": [[1.89, 0.15, 0.06], [-0.08, 1.94, 0.13], [-0.07, -0.13, 1.96]]}, {"site": "Cd", "mean": 2.1, "tensor": [[2.1, -0.14, -0.05], [0.08, 2.05, -0.12], [0.06, 0.13, 2.17]]}, {"site": "S1", "mean": -2.02, "tensor": [[-2.04, -0.02, -0.02], [0.06, -2.0, -0.03], [0, -0.02, -2.03]]}, {"site": "S2", "mean": -2.01, "tensor": [[-1.95, 0.02, 0.02], [-0.07, -1.99, 0.01], [0, 0.01, -2.09]]}], "infrared_active_frequencies_cm-1": [51, 52, 68, 76, 76, 83, 108, 114, 123, 135, 169, 207, 207, 214, 225, 252, 257, 259, 264, 265, 271, 272, 286, 289, 317, 324, 332, 333, 341, 342, 344, 346, 351], "permittivity_that_each_adds": [0.0, 0.0, 0.01, 0.01, 0.0, 0.0, 0.04, 0.14, 0.12, 0.08, 0.01, 0.13, 0.2, 0.02, 0.0, 0.01, 0.05, 0.37, 0.41, 0.12, 0.01, 0.01, 0.04, 0.03, 0.24, 0.32, 0.01, 0.0, 0.18, 0.02, 0.16, 0.01, 0.27], "other_optical_frequencies_cm-1": [54, 64, 90, 122, 170, 213, 253, 267, 280, 338, 340, 349], "highest_polar_longitudinal_frequency_cm-1": 397}, "ground_state": {"method": "r²SCAN", "program": "dft", "energy_above_hull_meV_per_atom": 11, "magnetic_order": "none"}, "notes_on_the_results": {"notes": ["Of the 3.02 that the ions add to the mean permittivity, 0.41 comes from the vibration at 264 cm⁻¹ (kinetic energy 82% S), 0.37 from that at 259 cm⁻¹ (83% S and 11% Cd) and 0.32 from that at 324 cm⁻¹ (58% Mg and 42% S). The lowest vibration that adds 0.1 or more is at 114 cm⁻¹ (36% S, 33% Mg and 30% Cd), and adds 0.14. The polar vibrations' mean frequency, weighted by what each adds and taken over inverse squares, is 227 cm⁻¹. That leaves out those under 114 cm⁻¹, which together add only 0.06.", "The lowest optical vibration's kinetic energy is 80% Cd and 17% S, and the highest one's 51% Mg and 49% S."]}, "run_times": {"this_property": ["r²SCAN DFPT Γ-point phonons, permittivity and Born charges with their ground state (16 atoms, 48 k-points, further k-points of its own for the field's response): 2.8 min on 16 vCPUs (Intel Xeon)."]}}